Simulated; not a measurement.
{"formula": "C7H6O4N3S2Cl", "space_group": "P1", "property": "spin–orbit splittings at the band edges", "method": {"name": "r²SCAN with spin–orbit coupling", "program": "dft", "known_error": "In our tests on 11 semiconductors with no atom heavier than tellurium, r²SCAN's split-off energies were typically 5% under the measured ones (in Carrier and Wei, arXiv:cond-mat/0403409), while its gaps are usually too narrow, and its spin splittings have had only one test against measurement (Sakano et al., arXiv:1205.3005)."}, "notes": ["The bands, and so the gap, were made self-consistent with spin–orbit coupling, with no atom moved.", "Coordinates of k are in the reciprocal axes of the conventional cell.", "The remaining notes are on the crystal's structure and ground state.", "In a crystal of molecules, the gap in r²SCAN+rVV10 was typically 35 to 45% narrower than by G₀W₀ in our tests."], "values": {"r²SCAN_gap_without_the_coupling_eV": 3.69, "r²SCAN_gap_with_the_coupling_eV": 3.69, "valence_top_at": "zone-boundary point k = (0, 0.5, 0)", "conduction_bottom_at": "zone-boundary point k = (0.5, 0, 0.5)", "valence_spin_splitting_meV": 0, "valence_spin_splitting_coefficient_α_eV_Å": "under 0.05", "conduction_spin_splitting_meV": 0, "conduction_spin_splitting_coefficient_α_eV_Å": "under 0.05"}, "structure": {"cell": {"a": 4.83, "b": 6.29, "c": 8.825, "alpha": 74.73, "beta": 84.07, "gamma": 80.82}, "sites": [["C", "1a", 0, 0, 0], ["C", "1a", 0.0694, 0.141, 0.8571], ["C", "1a", 0.1489, 0.7853, 0.0483], ["C", "1a", 0.289, 0.0697, 0.7587], ["C", "1a", 0.3702, 0.7164, 0.9514], ["C", "1a", 0.4387, 0.8566, 0.807], ["C", "1a", 0.5861, 0.1653, 0.5221], ["H", "1a", 0.0386, 0.8126, 0.3957], ["H", "1a", 0.26, 0.3701, 0.5893], ["H", "1a", 0.3742, 0.6904, 0.3608], ["H", "1a", 0.4848, 0.5506, 0.9882], ["H", "1a", 0.6304, 0.3015, 0.4222], ["H", "1a", 0.9589, 0.3083, 0.8228], ["O", "1a", 0.2361, 0.3855, 0.2257], ["O", "1a", 0.5713, 0.6163, 0.6038], ["O", "1a", 0.7652, 0.6024, 0.249], ["O", "1a", 0.9442, 0.6606, 0.7551], ["N", "1a", 0.1648, 0.6782, 0.3699], ["N", "1a", 0.3603, 0.211, 0.6164], ["N", "1a", 0.7545, 0.9785, 0.5402], ["S", "1a", 0.066, 0.5938, 0.2279], ["S", "1a", 0.6905, 0.7585, 0.6763], ["Cl", "1a", 0.7279, 0.1025, 0.1149]], "relaxed_in": "r²SCAN+rVV10", "starting_structure": "a measured one from the Crystallography Open Database"}, "ground_state": {"method": "r²SCAN+rVV10", "program": "dft", "energy_above_hull_meV_per_atom": 282, "magnetic_order": "none"}, "notes_on_the_results": {"notes": ["Without the coupling, neither edge is a threefold level that lies clear of the other bands, so no split-off energy is given.", "Spins at the valence edge: the band's two branches lie within 1 meV of each other. Near the zone-boundary point k = (0, 0.5, 0) they have no splitting that is linear in k, or one with a coefficient under 0.05 eV Å.", "Spins at the conduction edge: the band's two branches lie within 1 meV of each other. Near the zone-boundary point k = (0.5, 0, 0.5) they have no splitting that is linear in k, or one with a coefficient under 0.05 eV Å."]}, "run_times": {"this_property": ["r²SCAN single point (23 atoms, 48 k-points): 21 s on 4 vCPUs (AMD EPYC).", "r²SCAN single point (23 atoms, 160 k-points): 17 s on 16 vCPUs (AMD EPYC).", "r²SCAN single point with band energies, 3 runs (23 atoms, 48 k-points): from 8 s (bands at 15 k-points) to 14 s (bands at 154 k-points) on 16 vCPUs (AMD EPYC), summing to 34 s.", "r²SCAN+SOC single point with band energies (23 atoms, 48 k-points, with a search for the band edges over many further k-points): 48 s on 16 vCPUs (AMD EPYC).", "Together these used 28 vCPU-minutes."]}}